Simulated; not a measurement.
{"formula": "SrCaGe", "space_group": "Pnma", "property": "vacancy", "of": {"defect": "Ca vacancy", "charge": 0}, "method": {"name": "r²SCAN supercell, relaxed in a fixed cell", "program": "dft", "known_error": "In 25 pure metals the vacancy's energy was 0.3 eV from the measured one on average and up to 1.1 eV off, and five vacancies other than O's in compounds with a gap were 0.2 to 1.1 eV too low; no alloy or metallic compound was checked, and of magnetic compounds only two oxides, whose O vacancies were 0.3 and 0.9 eV too high."}, "notes": ["It is in a supercell of 72 atoms that repeats every 12.2 Å.", "In the compound the chemical potential of Ca is at most its element's, and wherever it is lower, the vacancy costs less by as much.", "This functional tends to spread holes that may really be localised, with a distortion and a deep level, and no starting structure was made to localise a single one.", "Only the neutral defect was calculated, though in a crystal with a gap a charged one may cost less."], "caution": "Some of these results are doubtful; see the notes after them.", "structure": {"cell": {"a": 8.123, "b": 4.95, "c": 9.11}, "sites": [["Sr", "4c", 0.0216, 0.25, 0.1789], ["Ca", "4c", 0.1474, 0.25, 0.5748], ["Ge", "4c", 0.2681, 0.25, 0.8953]], "relaxed_in": "r²SCAN", "starting_structure": "a measured one from the Crystallography Open Database"}, "values": {"formation_energy_with_its_atom_put_in_its_element_eV": 2.59, "the_same_with_no_atom_moved_eV": 3.08, "element_as": "fcc Ca (space group Fm-3m)", "change_of_net_moment_muB": null}, "ground_state": {"method": "r²SCAN", "program": "dft", "energy_above_hull_meV_per_atom": 0, "magnetic_order": "none"}, "notes_on_the_results": {"notes": ["Relaxing moves the nearest atoms: 4 Ge by 0.14 Å outwards on average; 2 Sr by 0.29 Å inwards.", "It has a moment of 1.01 μB. This cell's electrons don't divide between the spins in whole numbers, as a lone defect's would, so its moment is unsure. The crystal's gap in r²SCAN is 0.74 eV, and the vacancy leaves 2.0 holes in the valence band or near it. Electrons or holes crowd the band of so small a cell, and an estimate of that, 0.02 eV, has been taken off the energy.", "A learned potential (PET-OMat) gave DFT its first guess, and found no other low minimum by pushing the atoms around this vacancy.", "The remaining notes are on the crystal's structure and ground state.", "At its size, the gap in r²SCAN is typically 20 to 40% too narrow, by our tests, and can be under half the real one."]}, "run_times": {"this_property": ["The learned potential PET-OMat, relaxations of a supercell with a vacancy (71 atoms, 1 defect position): 31 s on 16 vCPUs (AMD EPYC).", "r²SCAN relaxation in a fixed cell, 3 runs (4 k-points): from 48 s (72 atoms, 4 steps) to 1.9 min (71 atoms, spin-polarised, 5 steps) on 16 vCPUs (Intel Xeon), summing to 3.7 min.", "r²SCAN single point, 4 runs (71 atoms, spin-polarised): from 31 s to 2.7 min (both of those: 4 k-points) on 16 vCPUs, summing to 6.8 min.", "r²SCAN single point, 2 runs (12 atoms): 12 s (24 k-points) and 30 s (162 k-points) on 4 vCPUs (Intel Xeon).", "Together these used 3.0 vCPU-hours.", "Its runs, timed or not, include those on the perfect crystal, but not any shared ones behind its element's energy."]}}